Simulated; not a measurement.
{"formula": "Sc5RhGa4", "space_group": "P4/mmm", "property": "Bader charges", "method": {"name": "r²SCAN, with Bader's analysis of the density", "program": "our DFT code", "known_error": "In our tests on over 100 crystals, our DFT code's and VASP's mean charges of an element differed by 0.01 e in the median, and by about 0.3 e at most, in perchlorates, where our DFT code's match a calculation with all the electrons."}, "notes": ["Sites are numbered by element in the order of the structure's list, and are given only where an element's atoms differ by 0.05 e or more.", "A Bader charge is not an oxidation state: in a salt it's usually smaller, and in an alloy it also counts how the atoms share the space.", "Our own script averages the atoms' charges, and gives any maximum of the density on a bond between two like atoms of a non-metal or metalloid to those atoms.", "Electrons between the atoms, as in an electride, count as an atom's unless the density has a maximum there."], "structure": {"cell": {"a": 3.314, "c": 16.615}, "sites": [["Sc", "1a", 0, 0, 0], ["Sc", "2g", 0, 0, 0.2047], ["Sc", "2g", 0, 0, 0.4075], ["Rh", "1d", 0.5, 0.5, 0.5], ["Ga", "2h", 0.5, 0.5, 0.1026], ["Ga", "2h", 0.5, 0.5, 0.3071]], "relaxed_in": "r²SCAN", "starting_structure": "a calculated one from the Alexandria database"}, "values": {"mean_charges_e": {"Sc": 1.43, "Rh": -1.77, "Ga": -1.34}, "charges_of_unlike_sites_e": {"Sc1": 1.38, "Sc2": 1.38, "Sc3": 1.51, "Ga1": -1.38, "Ga2": -1.31}, "mean_basin_volumes_Å3": {"Sc": 11.7, "Rh": 24.8, "Ga": 24.7}}, "ground_state": {"method": "r²SCAN", "program": "our DFT code", "energy_above_hull_meV_per_atom": 36, "magnetic_order": "none"}, "run_times": {"this_property": ["Our DFT code, r²SCAN single point with Bader charges (10 atoms, 484 k-points): 23 s on 4 vCPUs (AMD EPYC)."]}}